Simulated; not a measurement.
{"formula": "CaMo2O7", "space_group": "P2_1", "property": "phonon spectrum", "method": {"name": "harmonic phonons by finite displacements in r²SCAN", "program": "Our DFT code for the forces and phonopy 4.13 for the interpolation, with our own scripts for the force constants and sums", "known_error": "In our tests of r²SCAN, 11 of 136 crystals with a measured structure had an imaginary mode, and in 7 crystals whose lowest mode was at 20i to 73i cm⁻¹, VASP's lay within 9 cm⁻¹ of it."}, "notes": ["The force constants are from frozen waves at 8 distinct wavevectors, on a superlattice that is at least 13 Å across.", "The LO–TO splitting is from Born charges and ε∞ found by perturbation theory in our DFT code with r²SCAN.", "The optical frequencies at Γ are without the shift of the longitudinal modes.", "The zone's boundary is listed only where a wave doubles the cell.", "The dispersion's lines are in the reciprocal axes of the conventional cell, and run from Γ up to the wave that doubles the primitive cell. A point with * is interpolated, which is least sure for the lowest branches, and can make a real mode imaginary. At ζ = 0 the longitudinal modes have their shift for that direction.", "A negative frequency is an imaginary one.", "Wavevectors q are in the reciprocal axes of the conventional cell.", "The remaining notes are on the crystal's structure and ground state.", "In a wide-gap oxide of Ti, V, Nb, Ta, Mo or W, the gap in r²SCAN is typically 0 to 15% below the measured edge of absorption, by our tests."], "caution": "Some of these results are doubtful; see the notes after them.", "values": {"has_imaginary_modes": true, "most_imaginary_frequency_cm-1": -26, "most_imaginary_at": "q = (1/2, 0, 1/2)", "highest_frequency_cm-1": 1009, "optical_frequencies_at_gamma_cm-1": [37, 38, 49, 52, 59, 70, 73, 76, 81, 106, 107, 107, 118, 134, 154, 182, 187, 192, 195, 197, 200, 212, 217, 234, 245, 271, 272, 284, 295, 303, 320, 322, 327, 332, 340, 343, 344, 351, 353, 380, 391, 494, 497, 770, 775, 855, 872, 882, 893, 898, 911, 934, 942, 964, 969, 998, 1006], "highest_longitudinal_frequency_at_gamma_cm-1": 1009, "frequencies_at_zone_boundary_cm-1": {"q = (1/2, 0, 1/2)": [-26, 34, 35, 40, 43, 44, 53, 60, 71, 76, 83, 87, 102, 130, 131, 159, 160, 175, 191, 192, 198, 199, 204, 209, 210, 227, 231, 239, 249, 262, 284, 294, 309, 311, 313, 327, 334, 338, 338, 343, 359, 375, 381, 387, 497, 507, 782, 791, 860, 876, 877, 896, 909, 921, 933, 965, 966, 988, 1002, 1003], "q = (1/2, 0, 0)": [-20, 29, 32, 38, 39, 45, 53, 57, 62, 78, 90, 90, 101, 101, 108, 143, 146, 167, 176, 183, 188, 199, 200, 206, 208, 232, 237, 242, 277, 285, 288, 293, 309, 316, 325, 328, 333, 338, 339, 342, 349, 356, 382, 393, 498, 498, 771, 817, 859, 872, 883, 889, 900, 920, 939, 964, 968, 982, 1001, 1002], "q = (0, 0, 1/2)": [13, 32, 34, 42, 50, 53, 53, 65, 72, 78, 80, 86, 104, 113, 128, 154, 168, 169, 174, 183, 194, 194, 202, 205, 213, 218, 231, 239, 243, 246, 283, 296, 303, 315, 326, 328, 335, 338, 342, 349, 356, 380, 380, 390, 494, 496, 786, 796, 856, 879, 896, 897, 922, 928, 936, 960, 968, 974, 998, 1007], "q = (1/2, 1/2, 1/2)": [26, 26, 41, 41, 56, 56, 71, 71, 80, 80, 95, 95, 133, 133, 147, 147, 164, 164, 186, 186, 195, 195, 203, 203, 215, 215, 226, 226, 252, 252, 291, 291, 313, 313, 324, 324, 335, 335, 345, 345, 367, 367, 384, 384, 499, 499, 785, 785, 861, 861, 878, 878, 926, 926, 955, 955, 972, 972, 1004, 1004], "q = (0, 1/2, 0)": [27, 27, 37, 37, 46, 46, 65, 65, 74, 74, 91, 91, 106, 106, 126, 126, 149, 149, 185, 185, 191, 191, 204, 204, 217, 217, 226, 226, 272, 272, 292, 292, 320, 320, 324, 324, 328, 328, 342, 342, 352, 352, 391, 391, 496, 496, 770, 770, 876, 876, 893, 893, 906, 906, 953, 953, 968, 968, 1008, 1008], "q = (0, 1/2, 1/2)": [31, 31, 43, 43, 58, 58, 65, 65, 84, 84, 94, 94, 116, 116, 144, 144, 167, 167, 180, 180, 196, 196, 208, 208, 214, 214, 224, 224, 238, 238, 293, 293, 319, 319, 322, 322, 333, 333, 342, 342, 364, 364, 390, 390, 495, 495, 779, 779, 866, 866, 896, 896, 929, 929, 948, 948, 967, 967, 1006, 1006], "q = (1/2, 1/2, 0)": [34, 34, 40, 40, 47, 47, 62, 62, 78, 78, 89, 89, 117, 117, 141, 141, 161, 161, 172, 172, 193, 193, 199, 199, 208, 208, 230, 230, 280, 280, 293, 293, 316, 316, 324, 324, 334, 334, 345, 345, 352, 352, 386, 386, 496, 496, 788, 788, 865, 865, 877, 877, 926, 926, 950, 950, 970, 970, 1004, 1004]}, "dispersion_cm-1": {"(ζ, 0, 0)": {"ζ = 0": [0, 0, 0, 37, 38, 49, 52, 59, 70, 74, 77, 81, 106, 107, 110, 118, 134, 154, 182, 187, 192, 197, 199, 212, 214, 234, 240, 252, 272, 272, 284, 295, 303, 320, 325, 327, 335, 340, 343, 344, 351, 353, 380, 400, 497, 497, 775, 817, 855, 872, 884, 896, 898, 930, 934, 960, 969, 978, 998, 1006], "ζ = 1/4*": [17, 23, 33, 36, 39, 47, 52, 57, 62, 75, 81, 85, 103, 105, 111, 123, 148, 160, 178, 187, 191, 196, 198, 204, 220, 227, 241, 247, 273, 280, 286, 295, 305, 318, 326, 331, 334, 337, 341, 342, 349, 355, 381, 397, 497, 498, 773, 817, 857, 872, 883, 892, 900, 924, 938, 962, 969, 980, 999, 1005], "ζ = 1/2": [-20, 29, 32, 38, 39, 45, 53, 57, 62, 78, 90, 90, 101, 101, 108, 143, 146, 167, 176, 183, 188, 199, 200, 206, 208, 232, 237, 242, 277, 285, 288, 293, 309, 316, 325, 328, 333, 338, 339, 342, 349, 356, 382, 393, 498, 498, 771, 817, 859, 872, 883, 889, 900, 920, 939, 964, 968, 982, 1001, 1002]}, "(0, ζ, 0)": {"ζ = 0": [0, 0, 0, 37, 38, 51, 52, 59, 71, 73, 76, 82, 106, 107, 107, 118, 134, 157, 182, 191, 192, 195, 199, 200, 217, 218, 245, 249, 271, 274, 286, 295, 303, 322, 322, 328, 332, 340, 343, 344, 351, 355, 381, 391, 494, 497, 770, 775, 871, 882, 893, 895, 899, 911, 942, 956, 964, 975, 1006, 1009], "ζ = 1/4*": [14, 23, 31, 36, 38, 55, 58, 64, 73, 76, 82, 84, 104, 107, 119, 126, 130, 155, 182, 190, 192, 194, 198, 202, 216, 218, 236, 240, 271, 273, 288, 294, 308, 322, 323, 326, 331, 336, 342, 343, 349, 355, 385, 392, 494, 497, 770, 773, 873, 880, 892, 895, 901, 910, 946, 956, 965, 973, 1007, 1009], "ζ = 1/2": [27, 27, 37, 37, 46, 46, 65, 65, 74, 74, 91, 91, 106, 106, 126, 126, 149, 149, 185, 185, 191, 191, 204, 204, 217, 217, 226, 226, 272, 272, 292, 292, 320, 320, 324, 324, 328, 328, 342, 342, 352, 352, 391, 391, 496, 496, 770, 770, 876, 876, 893, 893, 906, 906, 953, 953, 968, 968, 1008, 1008]}, "(0, 0, ζ)": {"ζ = 0": [0, 0, 0, 37, 37, 49, 52, 59, 70, 73, 76, 81, 106, 107, 107, 120, 134, 154, 182, 187, 192, 196, 197, 200, 212, 218, 234, 246, 272, 279, 284, 295, 303, 320, 327, 329, 340, 342, 343, 349, 353, 359, 380, 391, 494, 497, 775, 807, 855, 872, 892, 898, 911, 934, 941, 959, 969, 971, 998, 1006], "ζ = 1/4*": [12, 18, 30, 42, 45, 51, 53, 61, 72, 75, 81, 90, 101, 109, 121, 138, 141, 157, 181, 186, 190, 193, 197, 204, 213, 216, 233, 242, 261, 270, 284, 295, 303, 316, 327, 329, 333, 341, 343, 348, 352, 373, 380, 390, 494, 496, 780, 802, 855, 876, 893, 898, 914, 932, 939, 959, 968, 972, 998, 1007], "ζ = 1/2": [13, 32, 34, 42, 50, 53, 53, 65, 72, 78, 80, 86, 104, 113, 128, 154, 168, 169, 174, 183, 194, 194, 202, 205, 213, 218, 231, 239, 243, 246, 283, 296, 303, 315, 326, 328, 335, 338, 342, 349, 356, 380, 380, 390, 494, 496, 786, 796, 856, 879, 896, 897, 922, 928, 936, 960, 968, 974, 998, 1007]}}, "density_of_states": {"bin_width_cm-1": 100, "percent_of_modes": [20, 17, 16, 20, 3, 0, 0, 3, 7, 10, 3], "percent_imaginary": 0.1}, "mean_frequency_cm-1": null, "zero_point_energy_meV_per_atom": null, "vibrational_entropy_J_per_K_mol_atoms": null, "isochoric_heat_capacity_J_per_K_mol_atoms": null}, "structure": {"cell": {"a": 6.99, "b": 7.333, "c": 7.359, "beta": 100.93}, "sites": [["Ca", "2a", 0.1264, 0, 0.0391], ["Mo", "2a", 0.2429, 0.1082, 0.5648], ["Mo", "2a", 0.3541, 0.5095, 0.0878], ["O", "2a", 0.1019, 0.0457, 0.7267], ["O", "2a", 0.1699, 0.9959, 0.3533], ["O", "2a", 0.1865, 0.6843, 0.012], ["O", "2a", 0.2056, 0.3163, 0.0663], ["O", "2a", 0.2274, 0.3369, 0.5315], ["O", "2a", 0.4765, 0.9905, 0.0546], ["O", "2a", 0.4925, 0.548, 0.3247]], "relaxed_in": "r²SCAN", "starting_structure": "a calculated one from the Alexandria database"}, "ground_state": {"method": "r²SCAN", "program": "our DFT code", "energy_above_hull_meV_per_atom": 98, "magnetic_order": "none"}, "notes_on_the_results": {"notes": ["There are imaginary modes at 2 of the 8 wavevectors that were calculated. The lowest calculated mode is 26i cm⁻¹ at q = (1/2, 0, 1/2). It has 73% of its kinetic energy on O and 26% on Mo. O moves furthest. So the crystal would distort at 0 K, unless zero-point motion prevents it. Heat can make such a structure stable, which harmonic phonons can't show.", "The sums over the modes don't count as values, since they need every mode to be real. With every imaginary mode, which is 0.1% of all, taken as a real one of the same size, the sums over the zone give a mean frequency of 376 cm⁻¹, a zero-point energy of 69.9 meV per atom, and at 298 K an entropy of 24.9 and a heat capacity of 18.6 J/(K·mol of atoms). The lowest gap in the spectrum runs from 400 to 494 cm⁻¹."]}, "run_times": {"this_property": ["Our DFT code, r²SCAN single point, 61 runs (20 atoms, 32 k-points): 22 to 35 s each on 4 vCPUs (AMD EPYC), summing to 28 min.", "Our DFT code, r²SCAN single point, 210 runs (40 atoms, 16 k-points): 13 to 22 s each on 16 vCPUs (AMD EPYC), summing to 61 min.", "Our DFT code, r²SCAN DFPT permittivity and Born charges with their ground state (20 atoms, 24 k-points, further k-points of its own for the field's response): 57 s on 4 vCPUs (Intel Xeon Platinum 8488C).", "phonopy, phonon spectrum and thermal properties from given force constants (20 atoms): 5 s on 4 vCPUs (AMD EPYC).", "phonopy, phonon density of states from given force constants (20 atoms): 2 s on 4 vCPUs (AMD EPYC).", "phonopy, phonon dispersion from given force constants (20 atoms): 2 s on 4 vCPUs (AMD EPYC).", "Together these used 18 vCPU-hours."]}}